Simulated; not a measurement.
{"formula": "CuInSe2", "space_group": "I-42d", "property": "point defect", "of": {"defect": "In vacancy"}, "method": {"name": "HSE06 supercell at one k-point, with the atoms relaxed from where r²SCAN left them after a search in PBEsol, and corrected for its size", "program": "VASP 6.6.1, with our DFT code for the band gap and the permittivities, and pydefect 0.10.1 for the correction", "known_error": "This sort of defect wasn't checked systematically, but donors' levels deeper than 0.1 eV were 0.3 eV from measured ones on average, and anion vacancies' 0.5 eV; those tests had no relaxation in the hybrid and no host whose gap r²SCAN closes."}, "notes": ["Charges from +1 to −3 were calculated, in a supercell of 48 atoms whose images lie 10.9 Å apart. There, at one mean-value k-point, away from Γ, VASP relaxed 25 defect structures with PBEsol, and then, with r²SCAN, the best at each charge that the defect held. A relaxation stops, often at its first step in the second functional, once it is predicted to gain under 4 meV more in the first or 8 meV in the second, and that gain is counted. One that runs out of steps may have up to 50 meV left. The size correction (after Kumagai and Oba) uses a static permittivity of 14.3 to 14.7 by axis, from our DFT code's perturbation theory with r²SCAN. That functional gives this crystal next to no gap, so the permittivity is a rough one, from a coarse k-mesh that avoids the points of high symmetry.", "At a charge of −1 or above, the vacancy's holes can bond the anions around it in many ways. So further starting structures brought those anions together, or moved one towards the empty site. The most promising new structures, if any, were also relaxed in r²SCAN, and count where it finds them clearly lower. A still lower one isn't ruled out.", "Each charge's spin was chosen at a k-point that splits degenerate levels, and in PBEsol unless another came close there, so a higher one may be the true one. Only the nearest neighbours are listed, so longer bonds may be left out.", "The remaining notes are on the crystal's structure and ground state.", "r²SCAN puts Cu's and Ag's filled d levels too high, so such a compound's gap is typically 0.6 to 1.1 eV too narrow, and can close."], "caution": "Some of these results are doubtful; see the notes after them.", "structure": {"cell": {"a": 5.803, "c": 11.67}, "sites": [["Cu", "4a", 0, 0, 0], ["In", "4b", 0, 0, 0.5], ["Se", "8d", 0.2205, 0.25, 0.125]], "relaxed_in": "r²SCAN", "starting_structure": "a measured one from the Crystallography Open Database"}, "values": {"host_band_gap_eV": 0.86}, "ground_state": {"method": "r²SCAN", "program": "our DFT code", "energy_above_hull_meV_per_atom": 0, "magnetic_order": "none"}, "notes_on_the_results": {"notes": ["VASP then relaxed the perfect cell and five of the defect's structures in HSE06, on the same lattice. The perfect cell's atoms moved by up to 0.03 Å, which gained 0.13 eV, and the defect's structures were given the same moves beforehand. The valence-band top is the perfect cell's highest level, moved by r²SCAN's step from its k-point to the true top. The gap of 0.86 eV is HSE06's by our DFT code on r²SCAN's structure, plus the 0.11 eV by which relaxing widened it at the cell's k-point.", "The study in r²SCAN has these doubts. At a charge of 0 the search missed a lower structure, that of the next charge, so its energy and levels aren't settled. That charge may be the lowest in mid-gap, so the energy there isn't settled. With the Fermi level at the conduction-band bottom, Cu on In's site and a distant vacancy of Cu together cost 1.1 eV less, so there this vacancy may turn into such a pair. The closed shell at a charge of −3 didn't come out stable, but may be, since in r²SCAN the size correction and the valence-band top's move to HSE06's come to over two thirds of its level's height. The hybrid started only from its structures, so a level beside a charge of 0 isn't settled here either.", "A carrier is widely spread in the hybrid. In so small a cell its exchange with itself and the size correction then make its level too deep, so that isn't settled.", "With r²SCAN, VASP also ran the states that are stable or nearly so in a larger supercell, of 128 atoms whose images lie 16.4 Å apart, but at a charge of 0, a carrier that was held in the first cell didn't stay localised there. So they all keep the first cell's energies, of which that state's is less sure than usual.", "As the Fermi level rises through the gap, the defect's charge seems to go from 0 to −1, then −2. (0/−1) isn't settled, and came out 0.42 eV above the valence-band top and 0.45 eV below the conduction-band bottom. (−1/−2) isn't settled, and came out 0.54 eV above the valence-band top and 0.33 eV below the conduction-band bottom. No positive state was found to be stable in the gap (though the crossing (+1/0) lies only 0.38 eV inside the valence band).", "Counting from the valence-band top, the study from r²SCAN's energies, in HSE06's gap of 0.75 eV on r²SCAN's structure, has (0/−2) at 0.29 eV. Not all of that study's levels are settled.", "At a charge of −2, with one unpaired electron and 62% of the atoms' spin on two Se and three Cu, its 4 nearest Se (at first 2.60 Å away) move about 0.2 Å inwards. At a charge of −1, with two unpaired electrons, its 4 nearest Se (at first 2.60 Å away) move about 0.2 Å inwards. At a charge of 0, with one unpaired electron and 70% of the atoms' spin on two Se and three Cu, one Se atom nearby moves 1.0 Å towards the site, and then has 1 Cu at 2.42 Å, 1 Se at 2.42 Å and 1 In at 2.63 Å, while one other Se atom moves 0.9 Å towards the site.", "At a charge of +1 it can rearrange, but the best such structure that was found misses being stable by 0.38 eV where it comes nearest: one Se atom nearby moves 2.2 Å, into the empty site, and then has 2 Se at 2.42 to 2.46 Å.", "The defect's own relaxation in HSE06 gained 0.21 eV at +1, 0.02 eV at 0, 0.01 eV at −1, 0.01 eV at −2 and 0.01 eV at −3. At a charge of −1 a carrier has a wide orbital, which in so small a cell gains up to 0.11 eV too much by exchange with itself, so it may be bound that much less.", "The following capture's numbers are only for information, and aren't settled, since its level isn't. At a charge of 0 the defect can capture an electron from the conduction-band bottom, which frees 0.45 eV. The atoms then move, by 14.2 amu^½ Å in mass-weighted distance, and give 1.51 eV to phonons, which is more than that, so it gives off no light. Of that relaxation, 0.03 eV is the correction for the cell's size, mostly for the ions' polarisation beyond it. The motion and its forces are only those within the cell. By the forces that set off that motion, the phonons' mean energy is 16 meV, and so the Huang–Rhys factor is 97. The two states' parabolas cross 0.19 eV up, which is the classical barrier to capture without light. Any error in HSE06's gap passes into these energies.", "In r²SCAN the crystal's bands meet or nearly do, so its step to the valence-band top is rough."]}, "run_times": {"this_property": ["Our DFT code, r²SCAN single point (8 atoms, 75 k-points): 8 s on 4 vCPUs (AMD EPYC).", "Our DFT code, HSE06 single point with band energies, 2 runs (8 atoms, 75 k-points): 48 s (bands at 1 k-point) and 62 s (bands at 3 k-points) on 16 vCPUs (AMD EPYC).", "Our DFT code, HSE06 single point (8 atoms, 75 k-points): 34 s on 16 vCPUs (AMD EPYC).", "Our DFT code, r²SCAN single point with band energies (8 atoms, 5×5×5 k-mesh, bands at 4 k-points): 9 s on 4 vCPUs (AMD EPYC).", "Our DFT code, r²SCAN DFPT permittivity and Born charges with their ground state (8 atoms, 75 k-points): 13 min on 4 vCPUs (AMD EPYC).", "Our DFT code, r²SCAN DFPT Γ-point phonons with their ground state (8 atoms, 75 k-points): 11 min on 16 vCPUs (AMD EPYC).", "pydefect, finite-size charge corrections, 37 runs: 2 to 4 s each on 4 vCPUs, summing to 86 s.", "Its runs, timed or not, include those on the perfect crystal, and the semilocal search for the defect's structures."]}}